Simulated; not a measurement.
{"step": "CH3CH2OH* → CH3CH2O* + H*", "covered_by": "CH2CHCHCH2*, 2 in the cell, or 1.8 a nm²", "face": "Mo(110)", "about": "Part of a network of reactions for the thermal atomic layer deposition of Mo on itself. The slab was cut from the crystal at rev-vdW-DF2's lattice (a = 3.149 Å), and is 6.7 Å thick, with its lowest 50% of atoms held. In rev-vdW-DF2's tests of this slab with Cl, CO and an adatom, a finer k-mesh than the energies' moved an energy of adsorption by up to 0.03 eV (1.5%), a wider cell (where the site was the same) by 0.02 eV (0.8%), and more held layers by 0.02 eV (0.9%), where the percentages are of those energies' mean size. ", "method": "Plane-wave PAW DFT in our DFT code. rev-vdW-DF2 made the structures and vibrations, from starts that learned potentials proposed, and r²SCAN+rVV10, optB88-vdW and RPBE are single points on those structures. optB88-vdW is close kin to rev-vdW-DF2, so their agreement shows little. RPBE has no dispersion, so it binds large fragments too weakly, to the slab and to each other. A star marks what is adsorbed. Energies are electronic, with no zero-point energy unless they say so. PET-MAD ran with D3 dispersion. The slab is Mo64, with its lowest 32 atoms held, in a cell of 1.12 nm² by 25 Å, with a dipole correction. Its k-mesh is 2×2 shifted for structures and 3×3 for energies, which are extrapolated from a Gaussian smearing of 0.2 eV. Each energy had a search for lower electronic states. rev-vdW-DF2's also tested for a magnet, and the other methods have spin only where it found one. In a bond or a structure the slab's atoms are marked (s) and the layer's (l), and z is from the slab's highest atom under the layer alone. Atoms count as bonded within 1.22 times the sum of their covalent radii plus 0.1 Å, and hollows of different stacking aren't told apart. Wavenumbers are with the slab held still, so by the reduced mass the stretch of a bond to one of its atoms is too low, by up to about half where that atom is much the lighter. The layer is held still too, so the stretch of a heavy atom's bond to one of its light atoms can be several times too low. The layer's copies are spectators, and whatever the equation names is added to them. Every structure has that same count, which stay whole on the slab but are arranged anew, and its energy is taken against the layer alone, as its own search arranged it, which needn't be the lowest way. What is added can squeeze the spectators into the rest of a small cell, which can cost more than on a wide face at this coverage. Only a metal atom that is added, bare or in a complex, may bond to spectators, and not if one of its ligands is their like. Any other bond to one counts as another species, and so as another step. Whether such a layer would form, or last at a process's temperature, isn't tested here. Each reactant and product is at its lowest found, in a cell of its own with the whole layer.", "the_layer_alone_in_rev-vdW-DF2": {"copies_by_their_bonds": {"C to 2 Mo (×4); H to 1 Mo": 1, "C to 1 Mo; C to 2 Mo (×2); C to 3 Mo; H to 1 Mo (×2)": 1}}, "search": "The learned potential PET-MAD began 18 scans and 40 guesses with the bonds half made, tried tops in 64 further arrangements of the spectators, and refined the lowest. DFT tried 3 of its lowest paths, and a lower one may exist. Moves between sites, of the spectators too, are taken to be faster than the step.", "known_errors": ["Against 15 barriers of small molecules on Ru, Rh, Ir and NiAl, derived from measurements (three are those of functionals that match molecular beams, one of them RPBE), the mean absolute error was 0.41 eV (46% of the mean size) in rev-vdW-DF2, 0.50 (55%) in r²SCAN+rVV10, 0.35 (39%) in optB88-vdW and 0.16 (18%) in RPBE. On average rev-vdW-DF2 put the 7 from the gas 0.56 eV (77%) too low, the 5 splittings on the surface 0.29 eV (31%) too low and the 3 recombinations 0.28 eV (22%) too high. In rev-vdW-DF2, 29 differences between them of over 0.2 eV (0.87 on average) were 58% off, and 86% had the right sign. So rev-vdW-DF2 missed our pass mark (0.2 eV and 25%, with differences under 50% off and 85% right in sign). RPBE met it. Trends between faces are barely tested. No measured case had a halogen, a precursor or a large ligand, or was on Mo or a silicide.", "That check is of clean faces. Among spectators only two values were checked, water's binding among O on Ru and CO's barrier to burning among O on Rh (with 0.44 of a layer, against the measured 0.5), and the mean absolute error was 0.18 eV (20% of the mean size) in rev-vdW-DF2, 0.33 (37%) in r²SCAN+rVV10, 0.18 (21%) in optB88-vdW and 0.27 (30%) in RPBE. These are too few for a pass.", "A lower arrangement may exist. A fragment that is no step's reactant has seldom had such a start.", "Of 161 random states and tops on covered faces, a search twice as long from another seed found one lower by over 0.1 eV for 29 (18%), by 1.12 eV at most, and only a higher one for 25. It found one for 1 of the 2 that had none.", "In 14 random cases with no spin in the narrower cells, VASP's r²SCAN+rVV10 gave the saddles' heights over their two ends within 0.008 eV of this program's on average (1.0% of their mean size), and 0.04 eV at worst."], "outcome": "The top is a saddle that was converged on DFT's forces, with a negative curvature along its mode. DFT relaxations from its two sides gave the structures before and after it. Those could stop at 0.05 eV/Å, so either may be a shelf and no true minimum.", "top_above_the_reactants_eV": {"covered": {"rev-vdW-DF2": 0.25, "r²SCAN+rVV10": 0.25, "optB88-vdW": 0.3, "RPBE": 0.34, "range": "0.09 eV, 32% of their mean size (0.05 eV without RPBE)"}, "clean": {"rev-vdW-DF2": 0.24, "r²SCAN+rVV10": 0.26, "optB88-vdW": 0.26, "RPBE": 0.29}}, "top_above_the_free_molecule_eV": {"covered": {"rev-vdW-DF2": -0.57, "r²SCAN+rVV10": -0.7, "optB88-vdW": -0.6, "RPBE": 0.38, "range": "1.08 eV, 192% of their mean size (0.13 eV without RPBE)", "signs": "differ, but only by RPBE's"}, "clean": {"rev-vdW-DF2": -0.69, "r²SCAN+rVV10": -0.82, "optB88-vdW": -0.7, "RPBE": 0.15}}, "top_above_the_products_eV": {"covered": {"rev-vdW-DF2": 1.98, "r²SCAN+rVV10": 2.15, "optB88-vdW": 1.98, "RPBE": 1.76, "range": "0.39 eV, 20% of their mean size (0.17 eV without RPBE)"}, "clean": {"rev-vdW-DF2": 1.84, "r²SCAN+rVV10": 1.98, "optB88-vdW": 1.89, "RPBE": 1.69}}, "reaction_energy_eV": {"covered": {"rev-vdW-DF2": -1.73, "r²SCAN+rVV10": -1.91, "optB88-vdW": -1.68, "RPBE": -1.42, "range": "0.49 eV, 29% of their mean size (0.23 eV without RPBE)", "signs": "agree"}, "clean": {"rev-vdW-DF2": -1.61, "r²SCAN+rVV10": -1.72, "optB88-vdW": -1.63, "RPBE": -1.41}}, "rise_of_the_top_from_the_clean_face_eV": {"rev-vdW-DF2": 0.12, "r²SCAN+rVV10": 0.12, "optB88-vdW": 0.1, "RPBE": 0.23, "range": "0.13 eV, 91% of their mean size (0.02 eV without RPBE)", "signs": "agree"}, "rates": {"about": "By transition-state theory, at kT/h over the highest in free energy of the top and the two sides, with no tunnelling, diffusion or count of equivalent paths. Where two fragments meet, a constant is per site, and is to be multiplied by both coverages. The adsorbate's atoms vibrate harmonically on a rigid slab, with imaginary modes and those under 50 cm⁻¹ raised to that, which understates the entropy of what is loosely bound. They leave out the layer's own vibrations and the entropy of its arrangements.", "°C": [200, 300, 400], "forward": {"rev-vdW-DF2_zero_point_change_to_the_top_eV": -0.18, "rev-vdW-DF2_prefactor_over_the_top_at_300_°C_per_s": "1.3e+13", "log10_rate_constant_per_s": {"rev-vdW-DF2": [12.3, 12.5, 12.6], "r²SCAN+rVV10": [12.3, 12.5, 12.7], "optB88-vdW": [11.7, 12.0, 12.3], "RPBE": [11.3, 11.7, 12.0], "range": [1.0, 0.8, 0.7], "range_without_RPBE": [0.6, 0.5, 0.4]}}, "backward": {"rev-vdW-DF2_zero_point_change_to_the_top_eV": -0.06, "rev-vdW-DF2_prefactor_over_the_top_at_300_°C_per_s": "2.5e+13", "log10_rate_constant_per_s": {"rev-vdW-DF2": [-7.1, -3.5, -0.9], "r²SCAN+rVV10": [-9.0, -5.0, -2.2], "optB88-vdW": [-7.2, -3.5, -0.9], "RPBE": [-4.8, -1.6, 0.7], "range": [4.2, 3.4, 2.9], "range_without_RPBE": [1.9, 1.5, 1.3]}}, "from_the_gas": {"about": "Of an ideal gas that is trapped at every collision, and then either leaves or takes this step, on 15 sites a nm². It assumes a free way to where the path begins, which may be a ready hole in the layer, so the real chance may be orders of magnitude lower.", "collisions_per_site_and_s_at_10_Pa": [12000.0, 11000.0, 10000.0], "log10_chance_per_collision_if_the_way_in_is_free": {"rev-vdW-DF2": [0.0, 0.0, 0.0], "r²SCAN+rVV10": [0.0, 0.0, 0.0], "optB88-vdW": [0.0, 0.0, 0.0], "RPBE": [-6.6, -6.0, -5.6], "range": [6.6, 6.0, 5.6], "range_without_RPBE": [0.0, 0.0, 0.0]}}}, "in_rev-vdW-DF2": {"apart": {"CH3CH2OH*": "O to 2 Mo", "CH3CH2O*": "O to 3 Mo", "H*": "H to 3 Mo"}, "along_the_path": {"before": {"eV_against_the_top_on_the_structures_mesh": -0.12, "parting_O8–H9_Å": 1.0, "bonded": "O to 2 Mo"}, "top": {"eV_against_the_top_on_the_structures_mesh": 0.0, "parting_O8–H9_Å": 1.18, "bonded": "O to 2 Mo"}, "after": {"eV_against_the_top_on_the_structures_mesh": -1.76, "parting_O8–H9_Å": 2.73, "bonded": "O to 3 Mo; H to 3 Mo"}}, "at_the_top": {"bonds_to_the_slab_Å": {"O8–Mo(s)": [2.26, 2.33]}, "own_bonds_Å": {"C1–H2": 1.1, "C1–H3": 1.1, "C1–H4": 1.1, "C1–C5": 1.51, "C5–H6": 1.1, "C5–H7": 1.1, "C5–O8": 1.46, "O8–H9": 1.18}, "bader_charge_e": -0.38, "bader_charges_e": {"C1": 0.02, "H2": 0.01, "H3": 0.0, "H4": 0.01, "C5": 0.44, "H6": 0.01, "H7": 0.01, "O8": -1.1, "H9": 0.22}, "work_function_eV": {"the_layer_alone": 3.86, "with_it": 3.44}, "wavenumbers_cm-1": "1094i 44 66 97 151 200 241 286 466 729 779 829 982 1072 1098 1227 1277 1341 1357 1425 1434 1449 2930 2934 2969 3002 3015", "to_the_nearest_spectators_Å": ["H2–H(l) 2.51", "H7–H(l) 2.53"], "structure_Å": "C1 0.00 0.00 3.66; H2 0.55 0.75 3.07; H3 0.57 -0.94 3.65; H4 -0.07 0.35 4.70; C5 -1.39 -0.20 3.09; H6 -1.96 -0.97 3.64; H7 -1.97 0.74 3.09; O8 -1.33 -0.63 1.70; H9 -0.75 -1.62 1.43; Mo(s) -2.67 -0.19 -0.07; Mo(s) 0.09 -0.23 -0.11; H(l) 2.55 1.93 2.11; H(l) -1.22 2.93 2.07"}}, "doubts": ["The barrier to getting through the layer from the gas has no estimate here, and may be what limits this step."], "run_times": ["a search for a fragment's layers with the learned potential PET-MAD (114 atoms): 840 s on 16 vCPUs (AMD EPYC).", "anneals by molecular dynamics, and relaxations with a learned potential, and not DFT (84 atoms): 120 s on one shared H100.", "relaxations with a learned potential, and not DFT (84 atoms): 2 s on one shared H100.", "rev-vdW-DF2 relaxation of a slab in our DFT code, 5 runs (84 atoms): 66 to 103 s each on 16 vCPUs (AMD EPYC).", "rev-vdW-DF2 single point on a slab in our DFT code, with a search for lower electronic states, 3 runs (84 to 93 atoms): 36 to 350 s each on 16 vCPUs (AMD EPYC).", "a search for a fragment's poses with the learned potential PET-MAD (73 atoms): 307 s on 16 vCPUs (AMD EPYC).", "a search for a step's saddles with the learned potential PET-MAD, 2 runs (73 to 93 atoms): 911 to 2,161 s each on 16 vCPUs (AMD EPYC, Intel Xeon).", "a search for a fragment's poses among spectators with the learned potential PET-MAD (93 atoms): 263 s on 16 vCPUs (AMD EPYC).", "rev-vdW-DF2 search for a saddle and its ends in our DFT code, with the learned potential PET-MAD choosing the steps (93 atoms): 946 s on 16 vCPUs (AMD EPYC).", "r²SCAN+rVV10 single point on a slab in our DFT code, with a search for lower electronic states, 2 runs (84 to 93 atoms): 217 to 358 s each on 16 vCPUs (AMD EPYC, Intel Xeon).", "optB88-vdW single point on a slab in our DFT code, with a search for lower electronic states, 2 runs (84 to 93 atoms): 59 to 94 s each on 16 vCPUs (AMD EPYC).", "RPBE single point on a slab in our DFT code, with a search for lower electronic states, 2 runs (84 to 93 atoms): 46 to 82 s each on 16 vCPUs (AMD EPYC, Intel Xeon).", "rev-vdW-DF2 force constants of an adsorbate by finite differences in our DFT code, 2 runs (93 atoms): 542 to 1,155 s each on 16 vCPUs (AMD EPYC, Intel Xeon)."]}